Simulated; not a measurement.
{"formula": "CaIrSn2", "space_group": "Cmcm", "property": "surface energy and work function", "of": {"face": "(1 0 0)", "termination": "CaIrSn2, with CaIrSn2 at 2.16 Å beneath it as cut"}, "method": {"name": "r²SCAN on a slab", "program": "dft", "known_error": "In our r²SCAN tests, work functions were 0.2 eV too low on average and up to 0.7 (37 faces of 16 crystals), and five elements' mean surface energies within 21% of measurement; compounds' are untested."}, "notes": ["The surface stress is rough: in our test on one face of a metal, it went from 0.8 to 1.9 N/m with the mesh and the thickness.", "The cut breaks 19.5 Ca–Sn (3.23 to 3.52 Å), 9.7 Ir–Sn (2.75 Å), 4.9 Ca–Ir (3.23 Å) and 4.9 Sn–Sn (3.22 Å) bonds per nm², for the two new faces together.", "The slab is bare and stoichiometric. A learned potential (PET-OMat) chose its cut and starting positions, from which r²SCAN relaxed it. A reconstruction may have been missed, and no other thickness was tried.", "The values leave out spin–orbit coupling."], "values": {"surface_energy_J_per_m2": 1.12, "work_function_eV": 4.07, "tensile_surface_stress_averaged_over_directions_N_per_m": 1.8, "outer_atoms_move_out_from_slab_middle_A": {"Ca": 0.04, "Ir": -0.19, "Sn": 0.14}}, "structure": {"cell": {"a": 4.328, "b": 10.851, "c": 7.579}, "sites": [["Ca", "4c", 0, 0.0676, 0.25], ["Ir", "4c", 0, 0.7884, 0.25], ["Sn", "8f", 0, 0.3549, 0.0469]], "relaxed_in": "r²SCAN", "starting_structure": "a calculated one from the Materials Project", "slab": {"atoms": 40, "thickness_A": 10.8, "surface_cell": {"a": 7.58, "b": 10.85, "gamma": 90.0}}}, "ground_state": {"method": "r²SCAN", "program": "dft", "energy_above_hull_meV_per_atom": 0, "magnetic_order": "none"}, "run_times": {"this_property": ["The learned potential PET-OMat, first guess at the structure, which DFT may not use (8 atoms): 10 s on 4 vCPUs (AMD EPYC).", "The learned potential PET-OMat, screening and relaxations of candidate slabs, 3 runs (at most 112 atoms): from 30 s (1 face) to 2.0 min (14 faces) on 16 vCPUs (AMD EPYC), summing to 3.1 min.", "r²SCAN relaxation in a fixed cell, 3 runs (cell with vacuum): from 29 s (24 atoms, 45 k-points, 4 steps) to 47 s (40 atoms, 20 k-points, 6 steps) on 16 vCPUs (AMD EPYC), summing to 1.8 min.", "r²SCAN single point, 6 runs: from 12 s (8 atoms, 1,521 k-points) to 52 s (40 atoms, 40 k-points, cell with vacuum) on 16 vCPUs (AMD EPYC), summing to 2.9 min.", "Together these used 2.1 vCPU-hours.", "These runs were for 3 cuts of its faces together."]}}